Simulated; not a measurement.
{"formula": "AgPuTiS4", "space_group": "Imma", "property": "electric field gradients and quadrupole couplings", "method": {"name": "r²SCAN", "program": "dft", "known_error": "In our tests on 74 crystals, none a known magnet or with a U, 83 quadrupole couplings lay typically 10% from the measured ones, but small ones can be far off, and in four salts with nearly degenerate d orbitals Fe's Mössbauer splittings were mostly 1.6 to 3 times too large."}, "notes": ["The gradients are for atoms at rest. Vzz is the tensor's principal value of largest size. A coupling is the size of eQVzz/h, for the isotope's tabulated quadrupole moment Q (Stone, IAEA, INDC(NDS)-0833, 2021). A site's number counts its element's sites in the structure's order.", "Spin–orbit coupling is left out, which can move the gradients at and beside Pu. In our tests it moved some heavy elements' by next to nothing, and Bi's in Bi₂Se₃ by over half.", "The gradients are those of the magnetic state, whose order, uneven filling of the orbitals or slight distortion can give a site a gradient or an asymmetry that the structure's symmetry forbids. Where it makes a site's atoms differ, the largest is given. An NQR line leaves out the hyperfine field of that order, which would split it.", "The remaining notes are on the crystal's structure and ground state.", "A partly filled 5f shell has several states in r²SCAN, and a calculation can end in one that is up to 0.1 eV per atom above the lowest, with another gap and another ranking of the magnetic orders.", "r²SCAN puts the filled 5f levels of plutonium too high and the empty ones too low, which can close a gap, and then makes its magnetic order unreliable.", "r²SCAN can give a metal moments that are too large, or that the real one lacks, and can choose the wrong order."], "caution": "Some of these results are doubtful; see the notes after them.", "values": {"sites": {"Ag": {"Vzz_1e21_V_per_m2": 3.42, "asymmetry": 0.93}, "Pu": {"Vzz_1e21_V_per_m2": null}, "Ti": {"Vzz_1e21_V_per_m2": 1.89, "asymmetry": 0.58, "Vzz_axis": "at 74° to its shortest bond (to S)", "isotope": "49Ti", "quadrupole_coupling_size_MHz": 11.3, "highest_NQR_line_MHz": 2.33}, "S1": {"Vzz_1e21_V_per_m2": -3.98, "asymmetry": 0.96, "isotope": "33S", "quadrupole_coupling_size_MHz": 6.68, "highest_NQR_line_MHz": 3.82}, "S2": {"Vzz_1e21_V_per_m2": 4.05, "asymmetry": 0.47, "isotope": "33S", "quadrupole_coupling_size_MHz": 6.8, "highest_NQR_line_MHz": 3.52}}}, "structure": {"cell": {"a": 7.244, "b": 8.064, "c": 10.736}, "sites": [["Ag", "4e", 0, 0.25, 0.6477], ["Pu", "4a", 0, 0, 0], ["Ti", "4c", 0.25, 0.25, 0.25], ["S", "8h", 0, 0.0388, 0.2528], ["S", "8i", 0.2493, 0.25, 0.0231]], "relaxed_in": "r²SCAN", "starting_structure": "a calculated one from the Alexandria database"}, "ground_state": {"method": "r²SCAN", "program": "dft", "energy_above_hull_meV_per_atom": 13, "magnetic_order": "ferromagnetic"}, "notes_on_the_results": {"notes": ["In 10²¹ V/m², Vzz comes out as −10.7 (asymmetry 0.93) at Pu. That isn't given as a value, since the f shell may be partly filled, and this calculation can't be relied on for which of its orbitals are filled.", "At Ag, S1 and S2, a coarser mesh of k-points may change the gradient by up to a quarter, or by 0.04 × 10²¹ V/m² where it is small.", "Where the asymmetry is near 1, Vzz's sign and axis say little.", "The remaining notes are on the crystal's structure and ground state.", "The ground state's moments on plutonium are the spins alone, without the orbital moments that spin–orbit coupling brings. The real moments on plutonium, and their order, may be quite different, or they may vanish.", "Spin–orbit coupling takes the ground state's density of states at the Fermi level from 0.42 to 0.56 per eV per atom."]}, "run_times": {"this_property": ["r²SCAN single point with electric field gradients, 2 runs (14 atoms, spin-polarised): 95 s (288 k-points) and 3.1 min (576 k-points) on 16 vCPUs (Intel Xeon)."]}}